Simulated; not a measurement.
{"formula": "Sr3Al2SbO9", "space_group": "P-3m1", "property": "band gap", "method": {"name": "HSE06, without phonons or spin–orbit coupling", "program": "dft", "known_error": "In our tests HSE06 left no gap in two magnets that are measured to have one of about 1 eV or more."}, "notes": ["The calculation keeps the crystal's symmetry, so it could miss a gap that needs orbitals or charges to order, or atoms to pair.", "The remaining notes are on the crystal's structure and ground state.", "r²SCAN can give a metal moments that are too large, or that the real one lacks, and can choose the wrong order."], "caution": "The crystal's structure or ground state is in some doubt; see the notes after the results.", "structure": {"cell": {"a": 5.449, "c": 6.714}, "sites": [["Sr", "1a", 0, 0, 0], ["Sr", "2d", "1/3", "2/3", 0.3251], ["Al", "2d", "1/3", "2/3", 0.84], ["Sb", "1b", 0, 0, 0.5], ["O", "3e", 0.5, 0, 0], ["O", "6i", 0.1693, 0.8307, 0.6702]], "relaxed_in": "r²SCAN", "starting_structure": "a calculated one from the Alexandria database"}, "values": {"band_gap_eV": 0.0, "sizes_of_the_largest_moments_within_atomic_spheres_μB": {"O": 0.26}}, "ground_state": {"method": "r²SCAN", "program": "dft", "energy_above_hull_meV_per_atom": 37, "band_gap_eV": 0.0, "band_gap_with_spin_orbit_eV": 0.0, "magnetic_order": "antiferromagnetic", "kind_of_order_is_decided_in_this_method": false}, "notes_on_the_results": {"notes": ["The remaining notes are on the crystal's structure and ground state.", "The magnetic order is undecided, since the lowest states are too close to rank with confidence.", "The ground state's Fermi level lies about 0.3 eV below a gap of about 3.6 eV, with 2 holes between them for every 30 atoms. The crystal's carriers and moments are those of holes in its anions' p bands. A functional without exact exchange spreads such holes too far, and so can a hybrid on the same symmetric structure. A real crystal would probably trap them, on single anions or in bonds between two, and not be a magnetic metal."]}, "run_times": {"this_property": ["HSE06 single point with band energies (30 atoms, 50 k-points, bands at 6 k-points, spin-polarised): 2.0 min on 16 vCPUs (AMD EPYC)."]}}